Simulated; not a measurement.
{"material": "amorphous SiO₂/largely crystalline HfO₂ with an oxide layer of 50% P and 50% Tc", "family": "dipole layers between amorphous silica and largely crystalline hafnia", "design": {"dopant": "P", "codopant": "Tc", "share": 50}, "added_cations_1e14_per_cm2": {"P": 3.63, "Tc": 3.63}, "method": "Learned potentials made this structure. NEP89 quenched the two films, and PET-MAD relaxed them, and then, with every mass set to 25 u, melted the middle of the stack at 5000 K, held it at 3200 K for 4.5 ps, cooled it to 1400 K in 9 ps and then to 100 K, and relaxed it. r²SCAN at 500 eV (PAW, Γ point, dipole correction) then relaxed it for up to 12 steps, towards 0.12 eV/Å. Atoms tagged 0 stayed where the potentials put them, and those tagged 2 moved as one body. The undoped stacks' and crystalline oxides' values were calculated beforehand in the DFT code, with the same PAW files. A threshold shift is the vacuum step of a blank, which is the same stack with a layer of HfO₂, less this stack's. In trials with P alone, no chain of bonds joined the silica to the hafnia in 3 of 16 cells. The shift of such a cell is that of two separate faces with the oxide between them, and not of a bonded gate stack. In trials with Tc alone, no chain of bonds joined the silica to the hafnia in 8 of 11 cells. The shift of such a cell is that of two separate faces with the oxide between them, and not of a bonded gate stack.", "check_against_measurements": "This method missed its check: for six elements, differences between mean shifts were 0.32 V off, where 0.25 was allowed and predicting no change gives 0.44. That supports a large change's direction, and not its size. The other quantities are unchecked. No measured shift was compared for P. No measured shift was compared for Tc.", "limits": "There is no silicon channel, gate metal or fixed charge, and the layer was put at the interface by hand. The potentials have no explicit long-range electrostatics. PET-MAD's energies favour large dipoles more than r²SCAN's do, so it probably exaggerates differences between layers. The slab's free faces can set its gap. The melt's height is fixed by an assumed volume for each oxide, which the added thickness mostly repeats.", "note": "This is one small glass. Its step scatters from glass to glass by 0.6 to 1.2 V, depending on the layer, so only the mean of many is a prediction. A state's shares are as the DFT code divides it among the atoms, and another division would give other shares.", "zero_of_the_shifts": "The blank only adds HfO₂ to HfO₂, which should shift nothing, yet its vacuum step lies 0.26 ± 0.05 V from that of the stack with no layer, for an unknown cause. So the zero of these shifts is unsure by about that much, and those from the blank were mostly more negative than the measured ones.", "r2SCAN": {"vacuum_step_hafnia_less_silica_eV": -1.412, "slab_gap_eV": 0.582, "highest_filled_state_shares": {"O": 0.94, "Si": 0.05, "Hf": 0.0, "P": 0.0, "Tc": 0.01}, "lowest_empty_state_shares": {"O": 0.47, "Si": 0.0, "Hf": 0.02, "P": 0.0, "Tc": 0.51}, "threshold_shift_V": -0.429, "largest_force_left_eV_per_angstrom": 3.747, "dopants": {"P": {"effective_coordination_number": 3.87, "oxygen_bond_angstrom": 1.54, "share_of_its_oxygens_on_Si": 0.33, "share_of_its_oxygens_on_Hf": 0.4}, "Tc": {"effective_coordination_number": 3.87, "oxygen_bond_angstrom": 1.728, "share_of_its_oxygens_on_Si": 0.0, "share_of_its_oxygens_on_Hf": 0.31}}, "Si_O_Si_bridges": 45, "oxygens_on_one_Si": 6, "O_O_bonds": 0}, "structure_from_the_learned_potentials": {"cell_angstrom": [10.5, 10.5, 32.0], "elements": "O Si O Si O O Si Si O Si O Si O O O O Si O O O O Si Si O O O Si O O O O O Si O O O O Si O O O O Si O O Si Si Si O O O Si O O Si O O O O O O Si Si O O O O O Si Si Si Si O Hf O O Hf O O O Hf Hf O O O Hf O Hf O Hf O O Hf O O O O Hf O O O O O Hf Hf O O Hf Hf O O Hf Hf O Hf O O Hf O O O O O O O O Hf O Hf O Hf O O O O O O Hf O O O Hf Hf Hf O P P O O O O O O Tc Tc O O O O O P O O P O O Tc O Tc O O O O O O O", "tags": "00111000011111000101011110011001010101110110101111110011011000000000001111222222211212111121222212111111212122222222212111122221112212121111211111111111111111111111111111111111", "positions_angstrom": [[10.264, 2.8, 5.76], [2.263, 7.018, 7.305], [2.395, 8.268, 14.028], [7.093, 0.271, 12.107], [3.874, 6.145, 10.977], [3.798, 2.827, 8.549], [10.419, 5.594, 7.8], [8.931, 3.667, 6.269], [3.517, 6.931, 6.302], [5.64, 5.926, 13.825], [7.246, 10.319, 10.576], [4.8, 2.406, 9.806], [8.222, 4.286, 12.08], [4.261, 9.452, 15.681], [2.628, 7.058, 8.885], [5.298, 7.05, 8.125], [6.586, 6.3, 8.718], [8.458, 10.213, 12.799], [7.691, 7.498, 8.783], [8.869, 6.567, 11.005], [1.378, 5.684, 7.121], [9.926, 0.366, 12.404], [3.726, 8.18, 14.992], [9.008, 2.655, 10.252], [10.349, 0.542, 10.833], [4.754, 1.205, 6.608], [3.985, 2.627, 6.945], [8.691, 0.373, 8.641], [2.986, 10.215, 12.337], [5.816, 10.239, 8.579], [1.142, 0.468, 6.39], [4.783, 7.226, 14.171], [9.658, 3.0, 8.83], [5.604, 10.224, 12.447], [2.437, 2.69, 6.397], [6.354, 2.069, 9.308], [10.167, 6.987, 8.576], [7.615, 5.686, 11.533], [1.897, 7.991, 11.422], [4.49, 6.51, 18.295], [7.506, 3.908, 5.483], [4.18, 8.776, 10.526], [7.093, 0.569, 9.182], [3.308, 9.922, 7.7], [9.722, 1.983, 12.742], [5.055, 7.336, 6.538], [10.041, 10.239, 9.482], [9.058, 7.437, 9.658], [6.609, 5.653, 10.227], [7.202, 1.902, 12.127], [9.53, 8.863, 10.116], [1.916, 9.058, 12.708], [1.452, 8.335, 6.796], [1.031, 9.946, 8.797], [3.11, 7.514, 10.411], [4.291, 1.048, 10.535], [5.306, 8.948, 6.314], [0.522, 9.852, 13.031], [6.852, 6.322, 12.815], [5.923, 6.235, 5.672], [10.247, 4.506, 8.982], [1.723, 9.815, 7.375], [6.281, 4.722, 6.244], [6.855, 5.044, 7.733], [4.933, 3.802, 6.316], [8.547, 2.899, 7.652], [9.44, 5.187, 6.579], [0.447, 2.175, 8.245], [0.943, 2.064, 6.676], [4.836, 10.209, 7.273], [4.305, 10.174, 11.423], [8.581, 2.743, 11.833], [8.302, 2.525, 18.996], [0.402, 9.373, 21.205], [0.613, 6.409, 26.454], [0.608, 8.85, 26.516], [9.362, 2.463, 26.093], [2.359, 6.458, 24.495], [4.108, 6.408, 26.452], [2.36, 1.21, 24.511], [2.359, 7.704, 26.084], [7.403, 3.938, 21.181], [2.382, 6.445, 20.762], [9.359, 9.183, 24.702], [7.285, 10.346, 22.877], [5.862, 2.462, 26.093], [4.517, 7.936, 22.589], [5.898, 1.21, 22.296], [1.859, 2.516, 15.466], [2.664, 7.422, 22.603], [5.856, 6.462, 24.495], [6.426, 0.103, 20.459], [0.612, 5.045, 24.977], [2.36, 3.928, 24.696], [7.61, 8.851, 26.517], [0.61, 3.607, 26.512], [2.385, 9.31, 21.786], [9.36, 7.706, 26.086], [3.797, 5.353, 22.792], [3.573, 2.514, 21.911], [7.566, 2.409, 22.604], [8.237, 5.138, 19.712], [0.592, 5.239, 22.818], [5.898, 6.593, 22.272], [4.11, 10.297, 24.993], [0.511, 0.103, 22.915], [9.362, 6.458, 24.498], [2.206, 4.057, 21.961], [7.611, 10.298, 24.996], [5.861, 3.933, 24.698], [7.611, 1.165, 26.47], [2.36, 2.46, 26.094], [0.61, 10.297, 24.994], [9.364, 3.928, 24.694], [7.613, 5.045, 24.975], [0.613, 1.163, 26.47], [4.108, 8.849, 26.514], [10.082, 4.111, 19.45], [4.111, 1.163, 26.469], [9.253, 0.191, 21.11], [0.34, 3.706, 17.524], [7.671, 7.695, 22.773], [1.003, 2.499, 22.553], [5.861, 9.187, 24.706], [7.614, 3.608, 26.508], [5.86, 1.214, 24.511], [5.859, 7.705, 26.084], [2.656, 2.264, 18.14], [9.482, 6.636, 22.42], [4.265, 0.183, 22.918], [4.11, 5.044, 24.977], [2.359, 9.183, 24.703], [0.539, 7.873, 22.658], [9.361, 1.209, 24.512], [9.319, 8.068, 20.875], [7.608, 6.41, 26.448], [1.399, 3.891, 20.178], [2.448, 0.895, 22.351], [3.839, 10.413, 18.959], [7.744, 9.404, 15.785], [4.109, 3.606, 26.51], [6.53, 6.144, 18.909], [7.653, 9.098, 21.299], [9.591, 1.696, 22.439], [1.212, 8.329, 19.552], [3.334, 6.225, 17.412], [1.416, 6.843, 19.628], [0.096, 6.091, 19.763], [5.849, 5.19, 20.735], [1.478, 0.702, 20.33], [7.617, 6.122, 17.057], [6.46, 7.62, 20.535], [8.139, 10.491, 18.445], [2.37, 0.686, 18.714], [8.051, 9.033, 17.384], [9.518, 8.237, 17.525], [3.212, 4.714, 16.953], [1.458, 10.378, 17.565], [9.425, 3.312, 21.147], [4.728, 3.723, 10.787], [7.032, 4.793, 16.477], [6.121, 2.453, 20.486], [6.078, 4.466, 17.683], [3.817, 4.706, 11.662], [4.692, 4.866, 12.972], [7.997, 3.753, 16.09], [6.965, 1.402, 19.124], [3.124, 7.072, 16.19], [1.614, 3.902, 16.335], [5.944, 1.529, 17.848], [2.468, 4.203, 11.888], [1.98, 6.349, 18.238], [1.049, 5.038, 15.268], [6.1, 5.204, 15.213], [6.732, 8.155, 18.09], [7.695, 5.197, 22.751]]}, "structure_after_r2SCAN": {"cell_angstrom": [10.5, 10.5, 32.0], "elements": "O Si O Si O O Si Si O Si O Si O O O O Si O O O O Si Si O O O Si O O O O O Si O O O O Si O O O O Si O O Si Si Si O O O Si O O Si O O O O O O Si Si O O O O O Si Si Si Si O Hf O O Hf O O O Hf Hf O O O Hf O Hf O Hf O O Hf O O O O Hf O O O O O Hf Hf O O Hf Hf O O Hf Hf O Hf O O Hf O O O O O O O O Hf O Hf O Hf O O O O O O Hf O O O Hf Hf Hf O P P O O O O O O Tc Tc O O O O O P O O P O O Tc O Tc O O O O O O O", "tags": "00111000011111000101011110011001010101110110101111110011011000000000001111222222211212111121222212111111212122222222212111122221112212121111211111111111111111111111111111111111", "positions_angstrom": [[10.264, 2.8, 5.76], [2.263, 7.018, 7.305], [2.297, 8.298, 14.059], [7.081, 0.271, 12.094], [3.877, 6.138, 10.964], [3.798, 2.827, 8.549], [10.419, 5.594, 7.8], [8.931, 3.667, 6.269], [3.517, 6.931, 6.302], [5.562, 5.895, 13.709], [7.262, 10.315, 10.571], [4.794, 2.389, 9.794], [8.194, 4.284, 12.094], [4.071, 8.82, 16.098], [2.628, 7.058, 8.885], [5.298, 7.05, 8.125], [6.586, 6.3, 8.718], [8.447, 10.222, 12.791], [7.691, 7.498, 8.783], [8.885, 6.531, 10.984], [1.378, 5.684, 7.121], [9.908, 0.382, 12.383], [3.542, 7.847, 14.99], [8.976, 2.662, 10.238], [10.333, 0.562, 10.816], [4.754, 1.205, 6.608], [3.985, 2.627, 6.945], [8.69, 0.359, 8.629], [2.992, 10.202, 12.354], [5.816, 10.239, 8.579], [1.142, 0.468, 6.39], [4.688, 7.206, 14.005], [9.658, 3.0, 8.83], [5.595, 10.221, 12.434], [2.437, 2.69, 6.397], [6.351, 2.058, 9.305], [10.167, 6.987, 8.576], [7.608, 5.674, 11.5], [1.908, 7.98, 11.439], [3.508, 6.04, 18.063], [7.506, 3.908, 5.483], [4.171, 8.772, 10.527], [7.098, 0.561, 9.175], [3.308, 9.922, 7.7], [9.691, 1.996, 12.726], [5.055, 7.336, 6.538], [10.037, 10.231, 9.478], [9.058, 7.441, 9.656], [6.606, 5.632, 10.206], [7.173, 1.901, 12.103], [9.542, 8.857, 10.133], [1.896, 9.065, 12.703], [1.452, 8.335, 6.796], [1.031, 9.946, 8.797], [3.107, 7.509, 10.406], [4.28, 1.037, 10.53], [5.306, 8.948, 6.314], [0.514, 9.88, 13.005], [6.781, 6.328, 12.729], [5.923, 6.235, 5.672], [10.247, 4.506, 8.982], [1.723, 9.815, 7.375], [6.281, 4.722, 6.244], [6.855, 5.044, 7.733], [4.933, 3.802, 6.316], [8.547, 2.899, 7.652], [9.44, 5.187, 6.579], [0.447, 2.175, 8.245], [0.943, 2.064, 6.676], [4.836, 10.209, 7.273], [4.296, 10.166, 11.419], [8.547, 2.744, 11.812], [6.529, 2.002, 18.295], [-1.008, 8.902, 20.518], [-0.814, 5.929, 25.839], [-0.819, 8.371, 25.901], [7.935, 1.983, 25.478], [0.931, 5.978, 23.88], [2.681, 5.928, 25.838], [0.932, 0.731, 23.896], [0.932, 7.224, 25.47], [6.129, 3.42, 20.712], [1.138, 6.256, 19.971], [7.932, 8.703, 24.088], [5.877, 9.903, 22.275], [4.434, 1.983, 25.478], [3.102, 7.441, 21.978], [4.406, 0.76, 21.759], [1.004, 2.123, 15.17], [1.227, 6.964, 21.931], [4.429, 5.982, 23.88], [4.839, -0.322, 19.97], [-0.815, 4.566, 24.362], [0.932, 3.449, 24.081], [6.183, 8.371, 25.903], [-0.817, 3.128, 25.897], [0.971, 8.866, 21.158], [7.932, 7.227, 25.471], [2.356, 4.862, 22.143], [2.155, 2.018, 21.356], [6.199, 1.935, 22.046], [7.308, 5.079, 19.936], [-0.82, 4.761, 22.194], [4.519, 6.159, 21.66], [2.683, 9.817, 24.379], [-0.939, -0.397, 22.268], [7.935, 5.979, 23.884], [0.787, 3.582, 21.435], [6.184, 9.819, 24.381], [4.434, 3.453, 24.083], [6.184, 0.686, 25.856], [0.933, 1.981, 25.479], [-0.817, 9.818, 24.379], [7.936, 3.449, 24.079], [6.186, 4.565, 24.36], [-0.814, 0.684, 25.855], [2.681, 8.369, 25.899], [8.786, 3.979, 18.811], [2.684, 0.683, 25.854], [7.832, -0.27, 20.416], [-0.811, 3.173, 17.057], [6.256, 7.248, 22.122], [-0.45, 2.018, 21.96], [4.434, 8.707, 24.091], [6.186, 3.128, 25.893], [4.433, 0.735, 23.896], [4.432, 7.225, 25.47], [1.474, 1.97, 17.797], [8.012, 6.161, 21.752], [2.832, -0.318, 22.319], [2.682, 4.565, 24.362], [0.932, 8.704, 24.088], [-0.869, 7.373, 21.92], [7.934, 0.73, 23.898], [7.9, 7.646, 20.18], [6.181, 5.93, 25.834], [0.012, 3.647, 19.648], [1.015, 0.402, 21.767], [2.45, 9.969, 18.442], [6.504, 9.13, 14.96], [2.682, 3.126, 25.895], [5.581, 5.736, 18.537], [6.251, 8.721, 20.669], [8.19, 1.193, 21.775], [-0.058, 8.155, 18.8], [2.509, 5.857, 16.985], [0.34, 6.704, 18.747], [-0.879, 5.848, 18.528], [4.684, 4.738, 20.126], [0.063, 0.345, 19.725], [7.514, 4.89, 17.384], [5.122, 7.25, 19.869], [6.075, 9.936, 17.859], [1.046, 0.344, 18.183], [6.405, 8.689, 16.591], [8.052, 8.464, 17.014], [2.137, 4.373, 16.753], [0.175, 10.225, 16.899], [7.997, 2.653, 20.262], [4.734, 3.718, 10.761], [6.467, 4.175, 16.277], [4.591, 2.052, 20.014], [5.156, 4.169, 17.153], [3.792, 4.686, 11.588], [4.606, 4.803, 12.933], [6.984, 2.844, 15.757], [5.18, 1.007, 18.577], [2.822, 6.435, 15.654], [0.616, 3.444, 16.089], [4.111, 1.278, 17.347], [2.447, 4.195, 11.77], [1.193, 6.533, 17.429], [0.128, 4.611, 15.031], [6.162, 5.252, 15.067], [5.767, 7.103, 16.976], [6.25, 4.71, 22.231]]}, "run_times": ["melt and quench of 2 cells with the learned potential PET-MAD, 64 runs (176 atoms): 3,109 to 8,227 s each on 4 vCPUs (AMD EPYC, Intel Xeon).", "r²SCAN relaxation, 126 runs (176 atoms): 161 to 2,006 s each on 16 vCPUs (AMD EPYC, Intel Xeon).", "HSE06 single point, 3 runs (176 atoms): 823 to 1,023 s each on 16 vCPUs (AMD EPYC)."]}